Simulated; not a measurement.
{"formula": "PbCuAsS3", "space_group": "Pmn2_1", "property": "the electronic and static permittivities, Born charges and optical vibrations at Γ", "method": {"name": "the dielectric response, starting from the crystal as relaxed in B3LYP", "program": "our DFT code", "run_in": "B3LYP", "by_quantity": ["birefringence: B3LYP, of the electrons alone, at long wavelengths; in size", "refractive index: B3LYP, of the electrons alone, at long wavelengths"], "in_general": "Perturbation theory gives the electronic permittivity and, except in most magnets, the Born charges. Where it can't take the ground state's functional, another stands in. Harmonic vibrations give the ions' part. Against measurements, r²SCAN's electronic permittivity was typically 5% off (HSE06's 2%), at worst 31% high or 66% low, and the top frequency 3%. Across 120 crystals, r²SCAN's static permittivity was typically 4% off below 20, and 21% above. Our DFT code gives the electrons' response and force constants. A repeat uses VASP. Our own scripts take slopes where runs give only forces or Berry phases, impose symmetry and sum rules, find the modes, and apply Gonze and Lee's formulas.", "caveats": ["Our DFT code calculated the response to a field and the vibrations at Γ by perturbation theory in B3LYP, for the relaxed crystal. The force constants come from a coarser k-mesh than usual, and are corrected by the change that r²SCAN shows between the two. The field's k-mesh was a little too coarse. So the response is corrected by two thirds of the change that r²SCAN shows from that mesh to a converged one, since HSE06's electronic permittivity changed by about that share in our tests."]}, "values": {"electronic_permittivity": 6.54, "static_permittivity": 13.5, "refractive_index": 2.558, "birefringence": 0.181, "lowest_optical_vibration_at_Γ_in_cm⁻¹": 30, "highest_vibration_at_Γ_without_the_longitudinal_shift_in_cm⁻¹": 367, "highest_vibration_at_Γ_with_the_longitudinal_shift_in_cm⁻¹": 367}, "structure": {"cell": {"a": 7.754, "b": 8.538, "c": 9.409}, "sites": [["Pb", "2a", 0, 0.0255, 0], ["Pb", "2a", 0, 0.4163, 0.3153], ["Cu", "4b", 0.235, 0.2337, 0.7222], ["As", "2a", 0, -0.0045, 0.4631], ["As", "2a", 0, 0.5716, 0.8764], ["S", "2a", 0, 0.2374, 0.5689], ["S", "2a", 0, 0.7122, 0.0884], ["S", "4b", 0.2232, 0.0299, 0.3065], ["S", "4b", 0.2243, 0.4034, 0.9207]], "relaxed_in": "B3LYP", "starting_structure": "a measured one from the Crystallography Open Database"}, "notes_on_the_results": {"notes": ["Our DFT code calculated the response to a field and the vibrations at Γ by perturbation theory in B3LYP, for the relaxed crystal. The force constants come from a coarser k-mesh than usual, and are corrected by the change that r²SCAN shows between the two. The field's k-mesh was a little too coarse. So the response is corrected by two thirds of the change that r²SCAN shows from that mesh to a converged one, since HSE06's electronic permittivity changed by about that share in our tests. Uncorrected, its mean is 6.49.", "Electronic permittivity ε∞, with the ions held: 7.07 along a, 6.42 along b and 6.14 along c, with a mean of 6.54. Well below the gap and above the vibrations, the mean gives a refractive index of 2.558, and the birefringence is 0.181.", "Born charges in e, as means over directions, with their range over an element's sites: Pb +2.90 to +3.45, Cu +0.77, As +1.75 to +1.76, S −2.13 to −1.59.", "Static permittivity, with the ions free and the cell held: 16.3 along a, 12.8 along b and 11.4 along c, with a mean of 13.5. Of the 6.95 that the ions add to the mean, 1.91 comes from the vibration at 127 cm⁻¹ (kinetic energy 88% S). The lowest vibration that adds 0.1 or more is at 30 cm⁻¹ (59% Pb, 19% S and 17% As), and adds 0.17. The polar vibrations' mean frequency, weighted by what each adds and taken over inverse squares, is 84 cm⁻¹.", "Optical vibrations at Γ, without the longitudinal shift, run from 30 to 367 cm⁻¹, and number 69. The lowest one's kinetic energy is 59% Pb, 19% S and 17% As, and the highest one's 74% S and 26% As. With the field that a long polar wave brings, the highest frequency in any direction is 367 cm⁻¹."]}, "run_times": {"this_calculation": ["Our DFT code, B3LYP DFPT Γ-point phonons with their ground state (24 atoms, 8 k-points): 63 min on 32 vCPUs (AMD EPYC).", "Our DFT code, r²SCAN DFPT Γ-point phonons with their ground state, 2 runs (24 atoms): 11 min (8 k-points) and 41 min (54 k-points) on 16 vCPUs (AMD EPYC).", "Our DFT code, B3LYP single point (24 atoms, 3×3×3 k-mesh): 4.0 min on 16 vCPUs (AMD EPYC).", "Our DFT code, B3LYP DFPT permittivity and Born charges with their ground state (24 atoms, 3×3×3 k-mesh): 94 min on 32 vCPUs (AMD EPYC).", "Our DFT code, r²SCAN DFPT permittivity and Born charges with their ground state (24 atoms, 3×3×3 k-mesh): 8.2 min on 16 vCPUs (Intel Xeon).", "Our DFT code, r²SCAN DFPT permittivity and Born charges with their ground state (24 atoms, 54 k-points, 360-point k-mesh for the field's response in a reduced basis): 9.0 min on 32 vCPUs (AMD EPYC).", "Together these used 106 vCPU-hours."]}}